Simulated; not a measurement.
{"material": "amorphous SiO₂/largely crystalline HfO₂ with an oxide layer of 50% Dy and 50% Y", "family": "dipole layers between amorphous silica and largely crystalline hafnia", "design": {"dopant": "Dy", "codopant": "Y", "share": 50}, "added_cations_1e14_per_cm2": {"Dy": 3.63, "Y": 3.63}, "method": "Learned potentials made this structure. NEP89 quenched the two films, and PET-MAD relaxed them, and then, with every mass set to 25 u, melted the middle of the stack at 5000 K, held it at 3200 K for 4.5 ps, cooled it to 1400 K in 9 ps and then to 100 K, and relaxed it. r²SCAN in our DFT code at 500 eV (PAW, Γ point, dipole correction) then relaxed it for up to 12 steps, towards 0.12 eV/Å. Atoms tagged 0 stayed where the potentials put them, and those tagged 2 moved as one body. The undoped stacks' and crystalline oxides' values were calculated beforehand in our DFT code, with the same PAW files. A threshold shift is the vacuum step of a blank, which is the same stack with a layer of HfO₂, less this stack's. The learned potential is poor for open 4f shells, so it melted Y in place of Dy, and only the DFT relaxation tells the two apart. There Dy is trivalent, with its 4f electrons held in the core, so their levels are left out of the gap.", "check_against_measurements": "This method missed its check: for six elements, differences between mean shifts were 0.32 V off, where 0.25 was allowed and predicting no change gives 0.44. That supports a large change's direction, and not its size. The other quantities are unchecked. Measured with Dy alone, in other stacks: about −0.25 V from a 1 nm cap, of which an unknown share reached the interface (Van Elshocht et al., Journal of Vacuum Science and Technology B 27, 209, 2009). Measured with Y alone, in other stacks: −0.14 V for 0.1 nm of its oxide, and −0.22 V for 0.7 nm (Zheng et al., IEEE Transactions on Electron Devices, 2022).", "limits": "There is no silicon channel, gate metal or fixed charge, and the layer was put at the interface by hand. The potentials have no explicit long-range electrostatics. PET-MAD's energies favour large dipoles more than r²SCAN's do, so it probably exaggerates differences between layers. The slab's free faces can set its gap. The melt's height is fixed by an assumed volume for each oxide, which the added thickness mostly repeats.", "note": "This is one small glass. Its step scatters from glass to glass by 0.6 to 1.2 V, depending on the layer, so only the mean of many is a prediction. A state's shares are as our DFT code divides it among the atoms, and another division would give other shares.", "caution": "Some of these results are doubtful; see the notes after them.", "zero_of_the_shifts": "The blank only adds HfO₂ to HfO₂, which should shift nothing, yet its vacuum step lies 0.26 ± 0.05 V from that of the stack with no layer, for an unknown cause. So the zero of these shifts is unsure by about that much, and those from the blank were mostly more negative than the measured ones.", "threshold_shift_of_all_cells_V": {"mean": -0.301, "standard_error": 0.07, "cells": 128, "mean_from_the_stack_with_no_layer": -0.036}, "r2SCAN": {"vacuum_step_hafnia_less_silica_eV": -0.859, "slab_gap_eV": 3.765, "highest_filled_state_shares": {"Si": 0.0, "O": 0.92, "Hf": 0.02, "Y": 0.03, "Dy": 0.03}, "lowest_empty_state_shares": {"Si": 0.01, "O": 0.44, "Hf": 0.54, "Y": 0.01, "Dy": 0.01}, "threshold_shift_V": -0.936, "largest_force_left_eV_per_angstrom": 0.195, "dopants": {"Dy": {"effective_coordination_number": 5.48, "oxygen_bond_angstrom": 2.284, "share_of_its_oxygens_on_Si": 0.44, "share_of_its_oxygens_on_Hf": 0.44}, "Y": {"effective_coordination_number": 4.88, "oxygen_bond_angstrom": 2.243, "share_of_its_oxygens_on_Si": 0.28, "share_of_its_oxygens_on_Hf": 0.67}}, "Si_O_Si_bridges": 43, "oxygens_on_one_Si": 10, "O_O_bonds": 0}, "structure_from_the_learned_potentials": {"cell_angstrom": [10.5, 10.5, 29.0], "elements": "Si O O Si O O Si O O O O O O O O O O O Si Si O Si O O O O Si Si O O Si O O Si Si O Si O Si Si O O O O Si Si O O O O O O O Si Si O O O Si Si Si O O Si O O O Si O O O Si O O O O Hf O O O O Hf O O O O Hf O O O O O O Hf O Hf O O Hf O O O O Hf Hf Hf Hf Hf O Hf Hf Hf Hf O Hf Hf Hf O Hf O O O O Hf O Hf O O O O O O O O O O Hf O O Hf O Hf O O O Y Dy O O O Y O Dy Y Y Dy O Dy O O O O O O", "tags": "00100110100011011001000010011011101100100111100001101101110010010111010111121121111211222212122221221222112121112122112211122111221212221122211211111111111111111111", "positions_angstrom": [[9.808, 4.388, 5.97], [6.827, 3.411, 7.764], [1.175, 7.713, 12.73], [0.954, 9.727, 6.417], [6.502, 7.398, 5.421], [4.68, 6.144, 9.768], [3.671, 4.911, 9.4], [2.878, 5.903, 8.326], [8.47, 7.954, 9.709], [0.759, 0.532, 5.432], [5.803, 4.938, 5.973], [9.678, 7.114, 7.425], [2.936, 7.412, 14.72], [4.592, 10.3, 11.049], [9.866, 4.404, 7.585], [3.567, 8.479, 9.406], [1.882, 1.947, 11.408], [4.779, 7.23, 7.258], [6.358, 0.833, 6.405], [8.632, 9.432, 10.443], [8.28, 4.0, 5.576], [10.03, 7.358, 5.862], [0.396, 3.266, 5.477], [7.738, 0.859, 7.304], [6.177, 3.867, 10.377], [0.888, 8.255, 5.736], [6.811, 3.658, 6.167], [0.759, 9.265, 12.274], [3.721, 8.08, 12.164], [4.859, 0.7, 7.121], [10.206, 3.844, 9.049], [1.048, 4.244, 14.822], [5.541, 4.098, 13.046], [3.263, 0.778, 7.556], [5.807, 3.083, 9.002], [3.004, 5.627, 12.966], [3.914, 7.117, 8.601], [10.159, 9.804, 7.439], [5.991, 0.61, 10.843], [6.037, 6.415, 6.616], [4.265, 3.652, 8.583], [9.214, 1.864, 15.228], [5.905, 1.503, 9.455], [1.196, 3.212, 9.031], [2.679, 7.206, 13.11], [0.844, 1.93, 6.282], [7.196, 6.24, 7.775], [6.655, 10.052, 5.424], [10.175, 5.834, 5.295], [2.977, 3.979, 10.556], [9.981, 5.023, 10.229], [2.39, 1.992, 6.845], [1.91, 9.612, 11.131], [2.285, 2.444, 9.969], [7.415, 8.677, 5.818], [9.765, 9.257, 11.585], [9.262, 2.829, 10.0], [3.052, 1.251, 9.124], [9.21, 0.554, 7.951], [8.287, 7.394, 8.193], [9.384, 3.877, 11.291], [6.299, 2.237, 5.56], [8.869, 8.301, 5.174], [3.452, 9.141, 10.932], [10.222, 1.77, 7.482], [10.42, 3.748, 12.521], [7.16, 9.969, 10.937], [6.418, 3.403, 11.928], [7.6, 8.695, 7.461], [9.087, 0.167, 9.493], [2.43, 9.941, 7.085], [2.233, 3.611, 15.739], [6.456, 2.179, 16.473], [6.5, 4.781, 16.034], [7.681, 5.381, 18.555], [6.253, 9.038, 23.815], [6.329, 3.807, 17.81], [4.781, 5.276, 18.583], [2.755, 9.04, 23.817], [10.123, 2.823, 19.693], [9.71, 0.258, 20.107], [9.699, 9.435, 18.267], [8.162, 2.894, 18.17], [4.5, 6.635, 21.812], [2.626, 8.106, 19.815], [4.108, 8.02, 17.757], [4.498, 2.637, 23.388], [9.751, 6.599, 23.773], [1.001, 9.359, 22.003], [2.751, 3.785, 23.826], [0.928, 0.201, 18.099], [6.249, 1.344, 23.759], [9.473, 6.424, 14.824], [2.752, 10.474, 22.283], [0.994, 1.389, 21.804], [6.253, 10.475, 22.286], [4.497, 1.384, 21.803], [8.046, 0.246, 18.099], [9.753, 10.479, 22.289], [9.753, 9.042, 23.821], [9.745, 5.598, 20.142], [4.502, 9.357, 21.997], [8.002, 1.388, 21.807], [4.503, 7.891, 23.393], [1.035, 1.472, 19.73], [7.894, 1.506, 19.691], [0.999, 2.637, 23.393], [2.951, 4.275, 18.457], [6.246, 3.786, 23.816], [1.006, 6.878, 19.635], [9.544, 4.335, 18.514], [7.776, 0.698, 16.14], [8.004, 7.891, 23.394], [6.223, 7.496, 19.958], [6.25, 5.225, 22.292], [2.75, 5.226, 22.299], [4.383, 6.996, 19.551], [4.339, 0.278, 18.149], [1.002, 7.893, 23.398], [9.75, 1.346, 23.764], [9.56, 4.802, 16.607], [2.736, 0.198, 20.125], [6.252, 0.338, 20.212], [9.752, 5.229, 22.3], [8.005, 6.637, 21.811], [2.716, 9.526, 18.263], [8.321, 7.924, 17.849], [6.208, 2.816, 19.738], [8.002, 4.111, 22.006], [8.006, 9.36, 22.001], [2.746, 5.555, 20.122], [2.752, 6.598, 23.769], [9.859, 8.122, 19.891], [2.747, 1.344, 23.754], [1.001, 4.112, 22.011], [6.255, 6.595, 23.764], [8.101, 7.025, 19.668], [9.496, 9.839, 16.219], [4.497, 4.108, 22.001], [8.0, 2.639, 23.393], [9.749, 3.788, 23.825], [4.57, 1.547, 19.673], [3.058, 4.91, 16.318], [0.998, 6.64, 21.815], [2.823, 10.133, 16.153], [0.677, 0.452, 15.534], [2.131, 3.635, 12.716], [5.935, 7.141, 15.027], [4.427, 2.882, 17.866], [3.187, 2.786, 14.699], [4.44, 1.355, 16.213], [8.002, 3.88, 12.201], [9.318, 3.985, 14.55], [4.82, 5.34, 14.663], [7.774, 6.593, 16.154], [0.776, 6.382, 16.017], [6.258, 1.761, 11.986], [4.559, 8.622, 15.696], [0.804, 10.218, 13.558], [1.06, 5.327, 18.208], [1.794, 2.717, 16.993], [6.04, 10.293, 15.549], [2.684, 2.742, 19.742], [0.916, 8.033, 17.753]]}, "structure_after_r2SCAN": {"cell_angstrom": [10.5, 10.5, 29.0], "elements": "Si O O Si O O Si O O O O O O O O O O O Si Si O Si O O O O Si Si O O Si O O Si Si O Si O Si Si O O O O Si Si O O O O O O O Si Si O O O Si Si Si O O Si O O O Si O O O Si O O O O Hf O O O O Hf O O O O Hf O O O O O O Hf O Hf O O Hf O O O O Hf Hf Hf Hf Hf O Hf Hf Hf Hf O Hf Hf Hf O Hf O O O O Hf O Hf O O O O O O O O O O Hf O O Hf O Hf O O O Y Dy O O O Y O Dy Y Y Dy O Dy O O O O O O", "tags": "00100110100011011001000010011011101100100111100001101101110010010111010111121121111211222212122221221222112121112122112211122111221212221122211211111111111111111111", "positions_angstrom": [[9.808, 4.388, 5.97], [6.827, 3.411, 7.764], [1.202, 7.611, 12.415], [0.954, 9.727, 6.417], [6.502, 7.398, 5.421], [4.665, 6.153, 9.78], [3.668, 4.91, 9.396], [2.878, 5.903, 8.326], [8.449, 7.937, 9.703], [0.759, 0.532, 5.432], [5.803, 4.938, 5.973], [9.678, 7.114, 7.425], [2.871, 7.538, 14.499], [4.557, 10.393, 10.996], [9.866, 4.404, 7.585], [3.625, 8.526, 9.325], [1.86, 1.982, 11.44], [4.779, 7.23, 7.258], [6.358, 0.833, 6.405], [8.598, 9.418, 10.412], [8.28, 4.0, 5.576], [10.03, 7.358, 5.862], [0.396, 3.266, 5.477], [7.738, 0.859, 7.304], [6.106, 3.862, 10.373], [0.888, 8.255, 5.736], [6.811, 3.658, 6.167], [0.77, 9.185, 12.078], [3.743, 8.204, 12.063], [4.859, 0.7, 7.121], [10.161, 3.862, 9.053], [1.009, 4.688, 14.65], [5.378, 3.9, 13.029], [3.263, 0.778, 7.556], [5.795, 3.083, 8.986], [3.145, 5.694, 12.756], [3.914, 7.117, 8.601], [10.159, 9.804, 7.439], [6.002, 0.611, 10.789], [6.037, 6.415, 6.616], [4.265, 3.652, 8.583], [9.387, 2.193, 14.843], [5.918, 1.505, 9.41], [1.136, 3.204, 9.067], [2.707, 7.236, 12.905], [0.844, 1.93, 6.282], [7.196, 6.24, 7.775], [6.655, 10.052, 5.424], [10.175, 5.834, 5.295], [2.941, 3.986, 10.526], [9.878, 5.096, 10.152], [2.39, 1.992, 6.845], [1.871, 9.61, 10.91], [2.244, 2.445, 9.986], [7.415, 8.677, 5.818], [9.735, 9.241, 11.534], [9.179, 2.88, 10.002], [3.026, 1.265, 9.122], [9.21, 0.554, 7.951], [8.287, 7.394, 8.193], [9.272, 3.986, 11.243], [6.299, 2.237, 5.56], [8.869, 8.301, 5.174], [3.441, 9.223, 10.814], [10.222, 1.77, 7.482], [10.328, 3.912, 12.442], [7.112, 9.923, 10.88], [6.364, 3.372, 11.908], [7.6, 8.695, 7.461], [9.059, 0.169, 9.487], [2.43, 9.941, 7.085], [2.039, 3.86, 15.587], [6.644, 2.504, 16.013], [6.943, 5.073, 15.465], [7.864, 5.708, 18.213], [6.488, 9.494, 23.299], [6.565, 4.175, 17.335], [5.008, 5.713, 17.976], [2.99, 9.497, 23.301], [10.193, 3.207, 19.359], [9.966, 0.685, 19.585], [9.919, 9.866, 17.825], [8.438, 3.304, 17.594], [4.734, 7.091, 21.297], [2.882, 8.554, 19.334], [4.302, 8.434, 17.235], [4.732, 3.093, 22.873], [9.986, 7.055, 23.258], [1.236, 9.816, 21.488], [2.986, 4.242, 23.311], [1.132, 0.669, 17.56], [6.484, 1.8, 23.244], [9.471, 6.883, 14.325], [2.986, 10.931, 21.768], [1.228, 1.845, 21.288], [6.488, 10.932, 21.771], [4.732, 1.841, 21.288], [8.241, 0.642, 17.642], [9.987, 10.935, 21.774], [9.988, 9.499, 23.306], [10.002, 6.038, 19.646], [4.737, 9.814, 21.482], [8.236, 1.844, 21.292], [4.738, 8.347, 22.878], [1.263, 2.003, 19.172], [8.178, 1.96, 19.184], [1.234, 3.093, 22.878], [3.17, 4.7, 18.042], [6.481, 4.242, 23.301], [1.235, 7.364, 19.149], [9.794, 4.746, 18.092], [7.955, 0.99, 15.687], [8.239, 8.348, 22.878], [6.44, 7.943, 19.421], [6.484, 5.682, 21.777], [2.985, 5.683, 21.784], [4.616, 7.422, 19.015], [4.557, 0.663, 17.652], [1.237, 8.349, 22.883], [9.984, 1.803, 23.249], [9.65, 5.446, 16.262], [2.919, 0.664, 19.591], [6.496, 0.793, 19.702], [9.986, 5.685, 21.784], [8.24, 7.093, 21.296], [2.905, 9.951, 17.789], [8.578, 8.297, 17.375], [6.465, 3.244, 19.206], [8.237, 4.567, 21.491], [8.24, 9.816, 21.486], [3.008, 6.017, 19.628], [2.986, 7.054, 23.254], [10.064, 8.553, 19.43], [2.982, 1.8, 23.239], [1.235, 4.569, 21.496], [6.489, 7.052, 23.249], [8.311, 7.424, 19.176], [9.643, 10.179, 15.769], [4.732, 4.564, 21.486], [8.234, 3.096, 22.878], [9.984, 4.244, 23.31], [4.812, 1.95, 19.17], [3.311, 4.867, 15.836], [1.232, 7.096, 21.3], [3.014, 10.481, 15.685], [0.895, 0.765, 15.08], [1.993, 3.787, 12.651], [5.942, 7.404, 14.589], [4.612, 3.237, 17.414], [2.512, 2.608, 14.628], [4.641, 1.684, 15.738], [7.892, 4.007, 12.158], [9.172, 4.343, 14.435], [4.95, 5.552, 14.388], [7.868, 7.108, 15.653], [0.75, 6.907, 15.556], [6.35, 1.729, 11.932], [4.603, 8.96, 15.154], [0.963, 10.07, 13.373], [1.322, 5.873, 17.708], [1.558, 3.371, 17.061], [6.18, 10.581, 15.096], [2.952, 3.216, 19.368], [1.124, 8.542, 17.304]]}, "notes_on_the_results": {"known_limit": "Where our DFT code holds a lanthanide's 4f shell in the core, it uses pslibrary's PAW files with an added f projector. That projector was set by agreement with VASP, so a repeat in VASP isn't wholly independent. "}, "run_times": ["melt and quench of 2 cells with the learned potential PET-MAD, 64 runs (164 atoms): 2,441 to 5,552 s each on 4 vCPUs (AMD EPYC, Intel Xeon).", "r²SCAN relaxation in our DFT code, 128 runs (164 atoms): 108 to 2,228 s each on 16 vCPUs (AMD EPYC, Intel Xeon).", "HSE06 single point in our DFT code, 4 runs (164 atoms): 458 to 1,429 s each on 16 vCPUs (AMD EPYC, Intel Xeon)."]}